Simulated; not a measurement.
{"formula": "Li2YSbO", "space_group": "P4/mmm", "property": "relaxed structure and formation energy", "method": {"name": "r²SCAN", "program": "dft", "known_error": "On compounds other than oxides and halides in our tests, it missed measured formation enthalpies by 0.06 eV per atom and volumes by 1.6% on average. Its competing phases and elements may have used any of our builds. Put on one zero, their energies agreed within 0.13 meV per atom in nine of ten, but about one magnetic run in fifty ended in another state."}, "notes": ["A learned potential took the relaxation's first steps, and DFT finished it. No distortion of lower symmetry was looked for, except any that an order of spins or orbitals brings, so the crystal may be unstable against one.", "The values with spin–orbit coupling rest on a further run, with no atom moved. All the others leave it out.", "The hull is built from a list of measured and predicted phases of these elements, in the same method. Most of those were relaxed by a learned potential and then loosely by DFT, which in a few left the potential's cell as it was.", "In our tests the cohesive energies of 22 transition metals missed by 0.4 eV per atom on average, and a compound carries its elements' errors in proportion.", "The formation energy is relative to bcc Li, hcp Y (ferromagnetic in r²SCAN, unlike the real metal; the moments lower that metal by about 40 meV per Y atom), rhombohedral Sb and O₂ molecules.", "Our list of phases has no other structure of this formula, so none was compared."], "caution": "Some of these results are doubtful; see the notes after them.", "structure": {"cell": {"a": 4.347, "c": 4.531}, "sites": [["Li", "2e", 0, 0.5, 0.5], ["Y", "1a", 0, 0, 0], ["Sb", "1c", 0.5, 0.5, 0], ["O", "1b", 0, 0, 0.5]], "relaxed_in": "r²SCAN", "before_relaxation": {"source": "a calculated one from the Alexandria database", "space_group": "P4/mmm", "cell": {"a": 4.362, "c": 4.563}, "sites": [["Li", "2e", 0, 0.5, 0.5], ["Y", "1a", 0, 0, 0], ["Sb", "1c", 0.5, 0.5, 0], ["O", "1b", 0, 0, 0.5]]}}, "values": {"formation_energy_eV_per_atom": -1.804, "energy_above_hull_meV_per_atom": 75, "cohesive_energy_eV_per_atom": 4.34, "band_gap_eV": 0.0, "states_at_fermi_level_per_eV_per_atom": 0.011, "unenhanced_sommerfeld_coefficient_mJ_per_K2_per_mol_of_atoms": 0.02, "density_g_per_cm3": 4.66, "volume_Å3_per_atom": 17.13, "magnetic_order": "none", "formation_energy_with_spin_orbit_eV_per_atom": -1.805, "band_gap_with_spin_orbit_eV": 0.0, "states_at_fermi_level_with_spin_orbit_per_eV_per_atom": 0.009, "dimensions_of_bonding": 3, "is_polar": false, "nearest_neighbours_Å": {"Li–O": 2.17, "Y–O": 2.27, "Y–Sb": 3.07}, "neighbours": {"Li": "2 O at 2.17 Å (180° apart), 4 Li at 3.07 Å, 4 Y at 3.14 Å and 4 Sb at 3.14 Å", "Y": "2 O at 2.27 Å (180° apart) and 4 Sb at 3.07 Å", "Sb": "4 Y at 3.07 Å and 8 Li at 3.14 Å [cuboctahedron]", "O": "4 Li at 2.17 Å and 2 Y at 2.27 Å [OLi₄Y₂ octahedron, uneven bonds]"}, "lowest_mixture_of_other_formulas": [{"formula": "Li3YSb2", "space_group": "P-3m1", "share_of_atoms": 0.4, "formation_energy_eV_per_atom": -0.976, "structure_is_from": "the Materials Project"}, {"formula": "Y2O3", "space_group": "Ia-3", "share_of_atoms": 0.333, "formation_energy_eV_per_atom": -3.871, "structure_is_from": "the Materials Project"}, {"formula": "Li3Sb", "space_group": "P6_3/mmc", "share_of_atoms": 0.267, "formation_energy_eV_per_atom": -0.742, "structure_is_from": "the Materials Project"}], "energy_above_that_mixture_meV_per_atom": 75}, "notes_on_the_results": {"notes": ["The states at the Fermi level are averaged over about 0.1 eV. The mesh of k-points doesn't resolve so few, so they and the Sommerfeld coefficient are only rough.", "No moments survive from a start with parallel spins.", "It has no gap, as the valence and conduction bands overlap, by at least 0.30 eV.", "With spin–orbit coupling it has no gap, as the valence and conduction bands overlap by at least 0.21 eV. Without it there is none, as they overlap by at least 0.30 eV. The two overlaps come from different k-points, so a change in them needn't all be the coupling's.", "Its bands, in r²SCAN, touch or overlap only slightly, and that functional can close a real gap."]}, "run_times": {"relaxation_and_ground_state": ["The learned potential PET-MAD, first guess at the structure, which DFT may not use (5 atoms): 14 s on 4 vCPUs (AMD EPYC).", "r²SCAN single point, 4 runs (5 atoms): from 7 s (96 k-points, spin-polarised) to 14 s (1,008 k-points) on 4 vCPUs (Intel Xeon), summing to 39 s.", "r²SCAN relaxation (5 atoms, 432 k-points, 4 steps): 13 s on 4 vCPUs (Intel Xeon).", "r²SCAN single point with band energies, 3 runs (5 atoms, 500 k-points): from 7 s (bands at 6 k-points) to 15 s (bands at 249 k-points) on 4 vCPUs (Intel Xeon), summing to 31 s.", "r²SCAN single point with band energies (5 atoms, 500 k-points, bands at 738 k-points): 9 s on 16 vCPUs (Intel Xeon).", "r²SCAN single point with density of states (5 atoms, 250 k-points, 2,000-point k-mesh for the density of states): 8 s on 4 vCPUs (Intel Xeon).", "r²SCAN+SOC single point with density of states (5 atoms, 250 k-points, 2,000-point k-mesh for the density of states): 12 s on 16 vCPUs (AMD EPYC).", "r²SCAN+SOC single point with band energies (5 atoms, 250 k-points, bands at 9 k-points): 12 s on 4 vCPUs (Intel Xeon).", "Together these used 13 vCPU-minutes."]}}